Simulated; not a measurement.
{"formula": "ZrTa3Fe8", "space_group": "R3m", "property": "electric field gradients and quadrupole couplings", "method": {"name": "r²SCAN", "program": "dft", "known_error": "In our tests on 74 crystals, none a known magnet or with a U, 83 quadrupole couplings lay typically 10% from the measured ones, but small ones can be far off, and in four salts with nearly degenerate d orbitals Fe's Mössbauer splittings were mostly 1.6 to 3 times too large."}, "notes": ["Spin–orbit coupling is left out, which can move the gradients at and beside Ta. In our tests it moved some heavy elements' by next to nothing, and Bi's in Bi₂Se₃ by over half.", "The gradients are those of the magnetic state, whose order, uneven filling of the orbitals or slight distortion can give a site a gradient or an asymmetry that the structure's symmetry forbids. An NQR line leaves out the hyperfine field of that order, which would split it.", "The remaining notes are on the crystal's structure and ground state.", "r²SCAN puts the magnetic metals Cr, Fe and Co too low in energy beside many of their compounds, so one that has been made can seem unstable, most of all where that element is among its competing phases.", "r²SCAN can give a metal moments that are too large, or that the real one lacks, and can choose the wrong order."], "caution": "Some of these results are doubtful; see the notes after them.", "values": {"sites": null}, "structure": {"cell": {"a": 4.887, "c": 23.97}, "sites": [["Zr", "3a", 0, 0, 0], ["Ta", "3a", 0, 0, 0.127], ["Ta", "3a", 0, 0, 0.4986], ["Ta", "3a", 0, 0, 0.6216], ["Fe", "3a", 0, 0, 0.3116], ["Fe", "3a", 0, 0, 0.8122], ["Fe", "9b", 0.1667, 0.8333, 0.3962], ["Fe", "9b", 0.1669, 0.8331, 0.8946]], "relaxed_in": "r²SCAN", "starting_structure": "a calculated one from the Alexandria database"}, "ground_state": {"method": "r²SCAN", "program": "dft", "energy_above_hull_meV_per_atom": 18, "magnetic_order": "ferrimagnetic"}, "notes_on_the_results": {"notes": ["The gradients are for atoms at rest. Vzz is the tensor's principal value of largest size, in 10²¹ V/m², and η its asymmetry. C_Q is the size of eQVzz/h, for ¹⁸¹Ta, which has spin 7/2 and Q = +3170 mb (Stone, IAEA, INDC(NDS)-0833, 2021). A site's number counts its element's sites in the structure's order. None is given as a value, since a gradient at Ta didn't settle.", "At Ta1, Vzz = +5.27 along c (towards a neighbouring Zr) and η = 0, so ¹⁸¹Ta has C_Q = 404 MHz and its highest NQR line at 86.5 MHz.", "The gradient at Ta2 didn't settle, since its Vzz of about −0.10 changes by 0.13 on a coarser mesh of k-points.", "At Ta3, Vzz = −2.08 along c (towards a neighbouring Ta) and η = 0, so ¹⁸¹Ta has C_Q = 159 MHz and its highest NQR line at 34.1 MHz.", "By Löwdin's projections, Ta1's d orbitals hold 4.15 electrons, and dxy + dx²−y² − (dxz + dyz)/2 − dz² is +0.09, with z along the axis of Vzz; Ta3's d orbitals hold 4.13 electrons, and dxy + dx²−y² − (dxz + dyz)/2 − dz² is −0.06, with z along the axis of Vzz. These counts move charge from anions to cations, so they compare only between sites with like neighbours, and to about 0.03 electron. A positive imbalance makes Vzz more positive, but uneven p orbitals, which aren't counted, often outweigh it.", "Vzz at other sites: Zr +0.18, Fe1 −4.64, Fe2 −4.15, Fe3 −4.72, Fe4 −4.14.", "At another element's site that isn't called unsure, a coarser mesh of k-points may change the gradient by up to a quarter, or by 0.04 × 10²¹ V/m² where it is small."]}, "run_times": {"this_property": ["r²SCAN single point with electric field gradients, 2 runs (12 atoms, spin-polarised): 43 s (500 k-points) and 92 s (1,323 k-points) on 16 vCPUs (AMD EPYC).", "r²SCAN single point (12 atoms, 784 k-points, spin-polarised): 96 s on 16 vCPUs (Intel Xeon).", "Together these used 62 vCPU-minutes."]}}